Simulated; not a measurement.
{"formula": "Mg3ZrRh4", "space_group": "P4/mmm", "property": "plasma frequency and Fermi velocity", "method": {"name": "r²SCAN", "program": "The DFT code and BoltzTraP2 26.3.1", "known_error": "In our tests on 28 metals, its plasma frequencies missed the measured ones by 13% in the median and were mostly too high, most of all in the magnets Fe and FeSn, at 1.7 and 2.6 times the measured."}, "notes": ["BoltzTraP2 interpolated the bands from 168 irreducible k-points. The sums over the Fermi surface are at 300 K, without spin–orbit coupling. The plasma frequency is Drude's, unscreened. All electrons are taken to have one mean free path λ, which isn't calculated. Correlations that make electrons heavier are left out."], "structure": {"cell": {"a": 4.43, "c": 6.283}, "sites": [["Mg", "1a", 0, 0, 0], ["Mg", "1b", 0, 0, 0.5], ["Mg", "1c", 0.5, 0.5, 0], ["Zr", "1d", 0.5, 0.5, 0.5], ["Rh", "4i", 0, 0.5, 0.2479]], "relaxed_in": "r²SCAN", "starting_structure": "a calculated one from the Open Quantum Materials Database"}, "values": {"plasma_frequency_eV": 5.04, "rms_fermi_velocity_1e5_m_per_s": 6.46, "resistivity_times_mean_free_path_1e-16_ohm_m2": 12.9, "lowest_plasma_frequency_eV": 5.01, "highest_plasma_frequency_eV": 5.06, "resistivity_times_mean_free_path_along_best_axis_1e-16_ohm_m2": 12.7, "resistivity_times_mean_free_path_along_worst_axis_1e-16_ohm_m2": 13.4}, "ground_state": {"method": "r²SCAN", "program": "dft", "energy_above_hull_meV_per_atom": 0, "magnetic_order": "none"}, "notes_on_the_results": {"notes": ["The plasma frequency is 5.06 eV in the ab plane and 5.01 along c, with a root mean square of 5.04. On their own k-mesh, these sums have 0.36 states per eV and atom at the Fermi level.", "The resistivity times λ is 12.7 × 10⁻¹⁶ Ω m² in the ab plane and 13.4 along c, with a harmonic mean of 12.9."]}, "run_times": {"this_property": ["r²SCAN single point with band energies, 2 runs (8 atoms, 392 k-points): 12 s (bands at 72 k-points) and 16 s (bands at 168 k-points) on 4 vCPUs (AMD EPYC).", "r²SCAN single point with band energies (8 atoms, 392 k-points, bands at 320 k-points): 10 s on 16 vCPUs (AMD EPYC).", "BoltzTraP2, band interpolation and Boltzmann transport, 2 runs (8 atoms, 5 bands): 8 s (72 irreducible k-points) and 8 s (168 irreducible k-points) on 4 vCPUs (Intel Xeon).", "Together these used 5.6 vCPU-minutes."]}}